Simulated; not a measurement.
{"formula": "PbCl2", "space_group": "Pnma", "property": "the band gap in LAK, TASK, mTASK or HLE17, semilocal stand-ins for a hybrid", "method": {"name": "a meta-GGA made for gaps, starting from the crystal as relaxed in r²SCAN+rVV10", "program": "VASP 6.6.1", "settings": {"functional": "LAK"}, "run_in": "LAK", "in_general": "Each meta-GGA is self-consistent on the ground state's structure and magnetic order, without spin–orbit coupling. In our tests against measured gaps, mean errors for s–p semiconductors and wide-gap insulators were: TASK +0.1 and −0.5 eV, mTASK +0.4 and +0.5, LAK −0.2 and −2.4, HLE17 −0.3 and −1.7, and r²SCAN −0.6 and −2.5. All were low for oxides with empty d shells, and TASK averaged −0.7 in oxides and fluorides. VASP gives the levels, and our own scripts find the band edges. Any check in GPAW calls Libxc through a wrapper of our own for LAK and HLE17, and makes some of its PAW files afresh."}, "values": {"band_gap_in_LAK_in_eV": 4.55, "excess_of_the_least_direct_gap_over_the_band_gap_in_LAK_in_eV": 0.14}, "structure": {"cell": {"a": 7.565, "b": 4.52, "c": 9.05}, "sites": [["Pb", "4c", 0.2382, 0.25, 0.0966], ["Cl", "4c", 0.0208, 0.25, 0.8382], ["Cl", "4c", 0.1422, 0.25, 0.4247]], "relaxed_in": "r²SCAN+rVV10", "starting_structure": "a measured one from the Crystallography Open Database"}, "notes_on_the_results": {"notes": ["Band gap in LAK, by VASP, on the structure that r²SCAN+rVV10 gave: 4.55 eV, indirect, from the zone-boundary point k = (0, 0.5, 0) to a point near k = (0.33, 0, 0.44). The least direct gap is 4.69 eV, at a point near k = (0.33, 0.31, 0). Here k is in the reciprocal axes of the conventional cell.", "Band gap in r²SCAN+rVV10 itself, by our DFT code in the ground state: 4.25 eV, indirect, from the zone-boundary point k = (0, 0.5, 0) to a point near k = (0.36, 0.26, 0.02)."]}, "run_times": {"this_calculation": ["VASP, LAK ground state and band-edge search (12 atoms, 45 k-points): 12 min on 16 vCPUs (AMD EPYC)."]}}